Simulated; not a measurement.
{"formula": "LaRhPdGa2", "space_group": "P4/nmm", "property": "optical response and colour of a metal", "method": {"name": "r²SCAN", "program": "dft", "known_error": "In our tests on 21 metals, its reflectance near 633 nm missed the measured one by 4 percentage points in the median, but by 19 to 28 in copper, TiN and AuAl₂, and in an earlier test by 38 in VN."}, "notes": ["The spectrum is that of independent particles, without local fields or spin–orbit coupling. The free electrons' damping isn't calculated, but taken as 0.1 eV. The transitions between bands are smeared by 0.1 eV, and their lifetimes, which would smooth peaks and dips, are left out.", "A reflectance is a flat surface's at normal incidence, and the colour is that of its mirror reflection in daylight. They and ε are means over polarisations. The film is free-standing and has that mean ε, and the sunlight is AM1.5G. The sphere is far smaller than the wavelength, and a value for a range is a mean over photon energy.", "r²SCAN misplaces the f levels of La, so the transitions from or to them are unreliable.", "The lowest plasmon is taken as the first energy at which ε₁ rises through zero with an ε₂ under 2, or under 5 if that zero is sharp. The strongest peak of energy loss can lie far higher. Over 8 eV ε₁ often grazes zero, so the plasmon can be many eV wide, and another zero could have counted. Its energy hasn't been tested against measurement."], "values": {"unscreened_plasma_energy_of_free_electrons_eV": 4.03, "least_unscreened_plasma_energy_over_polarisations_eV": 3.08, "polarisation_of_plasmon_and_onset": "across c", "lowest_plasmon_eV": 12.94, "interband_onset_eV": null, "reflectance_percent": {"450 nm": 48, "550 nm": 56, "633 nm": 59, "650 nm": 59}, "permittivity_at_633_nm": {"ε1": -5.4, "ε2": 18}, "interband_ε2": {"0.5 eV": 71, "0.75 eV": 57, "1 eV": 43, "1.25 eV": 32, "1.5 eV": 22, "2 eV": 18, "3 eV": 11, "5 eV": 6.1}, "plasmonic_quality_−ε1/ε2_at_633_nm": 0.3, "colour_CIELAB": {"L*": 80, "a*": 0, "b*": 7, "C*": 7}, "sunlight_absorbed_by_an_opaque_piece_percent": 38, "daylight_through_a_10_nm_film_percent": 30, "width_of_hyperbolic_range_eV": 0.0, "absorption_of_a_small_sphere_in_water_um2_per_um3": {"400 to 700 nm": 21, "700 to 1350 nm": 5.0}, "mean_interband_ε2_from_800_to_2500_nm": 44}, "structure": {"origin_choice": 2, "cell": {"a": 4.362, "c": 10.067}, "sites": [["La", "2c", 0.25, 0.25, 0.2399], ["Rh", "2a", 0.75, 0.25, 0], ["Pd", "2c", 0.25, 0.25, 0.6302], ["Ga", "2b", 0.75, 0.25, 0.5], ["Ga", "2c", 0.25, 0.25, 0.8812]], "relaxed_in": "r²SCAN", "starting_structure": "a calculated one from the Open Quantum Materials Database"}, "ground_state": {"method": "r²SCAN", "program": "dft", "energy_above_hull_meV_per_atom": 0, "magnetic_order": "none"}, "notes_on_the_results": {"notes": ["The free electrons' plasma energy is 4.03 eV (4.4 across c and 3.1 along c). The plasmon is given for light polarised across c, where the crystal conducts best. That polarisation's ε₁ first rises through zero at 5.45 eV, but with an ε₂ of 4.6 that is too damped to count as a plasmon. With such a loss a zero counts only if its width is under a fifth of its energy, and this one's width is 2.21 eV. The lowest zero that is sharp, or has little loss, is the plasmon at 12.94 eV.", "For light polarised across c, the ε₂ of the transitions between bands is already over 1 at 0.3 eV, the lowest energy that is looked at, so no onset is given. A clear window, in which it stays under 1 just above the plasmon, is looked for only where the plasmon lies under 5 eV.", "At 633 nm, depending on the polarisation, it reflects 61% across c and 56% along c, a contrast of 5 points.", "The absorption of a small sphere of it in water has no strong, clear peak between 0.5 and 5 eV, but rises to 80 μm² per μm³ by 5 eV. The sphere's plasmon needs ε₁ near −3.5 and a small ε₂.", "From 6.57 eV to 7.66 eV, ε₁ is negative for one polarisation and positive for another, and that is the widest of several such stretches. But to count as hyperbolic it has to be larger in size than ε₂ in both, and no such range is 0.05 eV wide. Within that stretch it comes nearest at 7.04 eV, where ε is 0.69 + 5.1i across c and −0.65 + 4.8i along c."]}, "run_times": {"this_property": ["r²SCAN single point with independent-particle optics (10 atoms, 294 k-points, 147-point k-mesh for the optics, 176 bands, k·p interpolation between the k-points): 2.1 min on 4 vCPUs (AMD EPYC)."]}}